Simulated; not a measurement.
{"formula": "Rb3Y3NpSe8", "space_group": "R-3m", "property": "magnetic ground state among collinear orders", "method": {"name": "r²SCAN+rVV10", "program": "dft", "known_error": "On compounds of Ce, Yb and the actinides in our tests, it told rightly whether a magnet has a net moment or is an antiferromagnet in 29 of 41, and gave moments to 30 of 43 that have no magnetic order."}, "notes": ["The moments are spins alone, and a site's is that within a sphere whose radius is about 0.4 of its atom's shortest bond.", "A label such as Se2 counts that element's sites, in the structure's order.", "The values with spin–orbit coupling rest on a further run, with no atom moved and the spins started along c. All the others leave it out. A small change in an actinide's spin doesn't show that the coupling matters little.", "A partly filled 5f shell has several states in r²SCAN, and a calculation can end in one that is up to 0.1 eV per atom above the lowest, with another gap and another ranking of the magnetic orders.", "The moments on neptunium are the spins alone, without the orbital moment, which opposes the spin and is usually as large or larger. The real moments on neptunium, and their order, may be quite different, or they may vanish.", "r²SCAN puts the filled 5f levels of neptunium too high and the empty ones too low, so the real gap may be much wider than r²SCAN's.", "With spin–orbit coupling a gap in r²SCAN+rVV10 is usually too narrow, so it needn't be nearer the real one than the gap without.", "The nearest spins form triangles, whose three spins can't all be opposed. So a non-collinear order, which this search leaves out, may be lower."], "caution": "Some of these results are doubtful; see the notes after them.", "structure": {"cell": {"a": 8.327, "c": 24.018}, "sites": [["Rb", "9d", 0.5, 0, 0.5], ["Y", "9e", 0.5, 0, 0], ["Np", "3a", 0, 0, 0], ["Se", "6c", 0, 0, 0.2679], ["Se", "18h", 0.1651, 0.8349, 0.0648]], "relaxed_in": "r²SCAN+rVV10", "starting_structure": "a calculated one from the Alexandria database"}, "values": {"magnetic_order": "antiferromagnetic", "kind_of_order_is_decided_in_this_method": true, "net_moment_μB_per_formula_unit": 0.0, "site_moments_μB": {"Np": [3.07, -3.07], "Se2": [0.03, -0.03]}, "with_spin_orbit": {"sizes_of_spin_moments_μB": {"Np": 2.9}}, "without_it_on_the_same_k_points": {"sizes_of_spin_moments_μB": {"Np": 3.07}}, "list_of_orders": [{"order": "the ground state's order (spins opposed in 2/3 of the Np–Np pairs at 8.31 Å and 2/3 at 9.35 Å)", "energy_meV_per_magnetic_atom": -198}, {"order": "spins opposed in 2/3 of the Np–Np pairs at 8.31 Å and 1/3 at 9.35 Å", "energy_meV_per_magnetic_atom": -197}, {"order": "parallel spins", "energy_meV_per_magnetic_atom": 0}, {"order": "spins opposed in none of the Np–Np pairs at 8.31 Å and all at 9.35 Å", "energy_meV_per_magnetic_atom": 0.0}]}, "ground_state": {"method": "r²SCAN+rVV10", "program": "dft", "energy_above_hull_meV_per_atom": 9}, "notes_on_the_results": {"notes": ["By their coarse meshes of k-points, the list's energies can be several meV off.", "Spins are opposed in 2/3 of the Np–Np pairs at 8.33 Å and in 2/3 at 9.34 Å. The spins form alternating (012) layers, 6.2 Å apart. With its spins parallel, the net moment is 3.00 μB per formula unit, which counts the spin outside the spheres too.", "This is the lowest state found from six collinear starts. The list's distances and energies, per Np, are from rougher runs with fewer k-points, on the structure relaxed from parallel spins. With the two compared states relaxed and with the full k-points, this state lies 1.9 meV per Np below parallel spins. In the list, the states at 0 and 0.0 are metals.", "The starting structure's symmetry leaves electrons in a partly filled degenerate level, which this order's lower symmetry splits. Parallel spins weren't found with the same distortion, so the small difference between the two may hold more than a coupling of the spins.", "Spin–orbit coupling, which the search of orders leaves out, splits an f shell's levels by itself, so the real crystal may gain nothing by distorting.", "The list's differences are far larger than the final runs', so its states probably have other fillings of the orbitals, and those differences aren't couplings of the spins.", "The ground state's band edges weren't searched for again with spin–orbit coupling, so its gap with that may be too wide."]}}